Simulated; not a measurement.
{"formula": "Au5ZnBi", "space_group": "P4/mmm", "property": "band gap", "method": {"name": "HSE06, without phonons or spin–orbit coupling, but for the values that name the coupling", "program": "dft", "known_error": "In our tests HSE06 closed several narrow gaps, of up to 0.3 eV, and an optical one of 0.75 eV. A zero can also be false where the real crystal has a lower symmetry."}, "values": {"band_gap_eV": 0.0, "band_gap_with_spin_orbit_eV": 0.0}, "structure": {"cell": {"a": 3.986, "c": 8.779}, "sites": [["Au", "1a", 0, 0, 0], ["Au", "4i", 0, 0.5, 0.237], ["Zn", "1c", 0.5, 0.5, 0], ["Bi", "1b", 0, 0, 0.5]], "relaxed_in": "r²SCAN", "starting_structure": "a calculated one from the Alexandria database"}, "ground_state": {"method": "r²SCAN", "program": "dft", "energy_above_hull_meV_per_atom": 68, "band_gap_eV": 0.0, "band_gap_with_spin_orbit_eV": 0.0, "magnetic_order": "none"}, "notes_on_the_results": {"notes": ["When HSE06 is made self-consistent with spin–orbit coupling, there is still no gap."]}, "run_times": {"this_property": ["HSE06 single point with band energies (7 atoms, 147 k-points, bands at 13 k-points): 23 s on 16 vCPUs (AMD EPYC).", "r²SCAN+SOC single point with band energies (7 atoms, 196 k-points, with a search for the band edges over many further k-points): 13 s on 16 vCPUs (AMD EPYC).", "HSE06+SOC single point with band energies (7 atoms, 147 k-points, bands at 4 k-points): 88 s on 32 vCPUs (AMD EPYC).", "Together these used 57 vCPU-minutes."]}}